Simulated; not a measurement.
{"series": "Re in the voids of amorphous equal alloys of Ta", "what_changes": "the other metal", "about": "These values are gathered from the members' own records, and the series may have further members that aren't given here. A pair of members is compared in the methods that have both. The methods disagree on it if two put it in opposite orders, each by more than any stated margin, and it's otherwise too close to tell if one is within that margin. Signs are counted likewise. A percentage is null where the mean size is within the margin. Agreement between methods doesn't show that they're right.", "quantities": [{"quantity": "the mean solution energy of an extra atom that was put into a void, against its element, in eV", "methods_and_checks": ["Plane-wave PAW DFT, on paths that a learned potential proposed, in cells of 100 to 120 atoms that learned potentials quenched. The other methods are single points on them, and PBEsol's and RPBE's are scaled to their own volumes. This missed its check. In 16 scored cases in glasses of metals alone, the main method's mean barrier was on average 48% from the measured activation energy of diffusion (Hahn et al., 1987; Dörner and Mehrer, 1991; Sharma et al., 1994; Faupel et al., 2003; Rigoni et al., 2024), and too low in all, where our mark was 20%. So these single hops' barriers and rates shouldn't be taken for those of long-range diffusion. Changes between guests in one glass were off by a mean of 0.18 eV, or 65% of their measured size, and 8 of the 8 over 0.3 eV had the right sign. Ag's mean barrier in CuZr was 32% over a doubtful measurement that we had set aside beforehand. No solution energy was checked. Sites differ, so in nitrides and carbides a case's mean solution energy has a standard error of about 0.24 eV (34% of its typical size), and its mean barrier one of 0.23 eV (18%). In other hosts those are 0.16 eV (26%) and 0.18 eV (16%)."], "members": [{"member": "amorphous Co₅₀Ta₅₀"}, {"member": "amorphous Ni₅₀Ta₅₀", "note": "In 5 of 6 places it took a host atom's site.", "r²SCAN": 0.5, "PBEsol": 0.54, "RPBE": 0.5}, {"member": "amorphous Cu₅₀Ta₅₀", "note": "In 5 of 6 places it took a host atom's site. Its record has doubts on 1 of 6 places.", "r²SCAN": 0.7, "PBEsol": 0.77, "RPBE": 0.72}, {"member": "amorphous Ru₅₀Ta₅₀", "note": "In 3 of 6 places it took a host atom's site.", "r²SCAN": 0.26, "PBEsol": 0.28, "RPBE": 0.28}]}, {"quantity": "the mean barrier of the lowest single hop that was found from where it came to rest, in eV", "methods_and_checks": ["Plane-wave PAW DFT, on paths that a learned potential proposed, in cells of 100 to 120 atoms that learned potentials quenched. The other methods are single points on them, and PBEsol's and RPBE's are scaled to their own volumes. This missed its check. In 16 scored cases in glasses of metals alone, the main method's mean barrier was on average 48% from the measured activation energy of diffusion (Hahn et al., 1987; Dörner and Mehrer, 1991; Sharma et al., 1994; Faupel et al., 2003; Rigoni et al., 2024), and too low in all, where our mark was 20%. So these single hops' barriers and rates shouldn't be taken for those of long-range diffusion. Changes between guests in one glass were off by a mean of 0.18 eV, or 65% of their measured size, and 8 of the 8 over 0.3 eV had the right sign. Ag's mean barrier in CuZr was 32% over a doubtful measurement that we had set aside beforehand. No solution energy was checked. Sites differ, so in nitrides and carbides a case's mean solution energy has a standard error of about 0.24 eV (34% of its typical size), and its mean barrier one of 0.23 eV (18%). In other hosts those are 0.16 eV (26%) and 0.18 eV (16%)."], "members": [{"member": "amorphous Co₅₀Ta₅₀"}, {"member": "amorphous Ni₅₀Ta₅₀", "note": "In 5 of 6 places it took a host atom's site.", "r²SCAN": 1.36, "PBEsol": 1.34, "RPBE": 1.21}, {"member": "amorphous Cu₅₀Ta₅₀", "note": "In 5 of 6 places it took a host atom's site. Its record has doubts on 1 of 6 places.", "r²SCAN": 1.32, "PBEsol": 1.32, "RPBE": 1.15}, {"member": "amorphous Ru₅₀Ta₅₀", "note": "In 3 of 6 places it took a host atom's site.", "r²SCAN": 1.65, "PBEsol": 1.62, "RPBE": 1.51}]}, {"quantity": "the mean energy at that hop's top, against the guest's element, in eV", "methods_and_checks": ["Plane-wave PAW DFT, on paths that a learned potential proposed, in cells of 100 to 120 atoms that learned potentials quenched. The other methods are single points on them, and PBEsol's and RPBE's are scaled to their own volumes. This missed its check. In 16 scored cases in glasses of metals alone, the main method's mean barrier was on average 48% from the measured activation energy of diffusion (Hahn et al., 1987; Dörner and Mehrer, 1991; Sharma et al., 1994; Faupel et al., 2003; Rigoni et al., 2024), and too low in all, where our mark was 20%. So these single hops' barriers and rates shouldn't be taken for those of long-range diffusion. Changes between guests in one glass were off by a mean of 0.18 eV, or 65% of their measured size, and 8 of the 8 over 0.3 eV had the right sign. Ag's mean barrier in CuZr was 32% over a doubtful measurement that we had set aside beforehand. No solution energy was checked. Sites differ, so in nitrides and carbides a case's mean solution energy has a standard error of about 0.24 eV (34% of its typical size), and its mean barrier one of 0.23 eV (18%). In other hosts those are 0.16 eV (26%) and 0.18 eV (16%)."], "members": [{"member": "amorphous Co₅₀Ta₅₀"}, {"member": "amorphous Ni₅₀Ta₅₀", "note": "In 5 of 6 places it took a host atom's site.", "r²SCAN": 1.86, "PBEsol": 1.88, "RPBE": 1.71}, {"member": "amorphous Cu₅₀Ta₅₀", "note": "In 5 of 6 places it took a host atom's site. Its record has doubts on 1 of 6 places.", "r²SCAN": 2.02, "PBEsol": 2.09, "RPBE": 1.87}, {"member": "amorphous Ru₅₀Ta₅₀", "note": "In 3 of 6 places it took a host atom's site.", "r²SCAN": 1.91, "PBEsol": 1.89, "RPBE": 1.79}]}]}